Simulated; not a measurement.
{"formula": "NaCu2HfCl8", "space_group": "P-1", "property": "relaxed structure and formation energy", "method": {"name": "r²SCAN+U+rVV10 (U = 3 eV on Cu)", "program": "dft", "known_error": "On oxides, oxysalts and halides of mono- and divalent Cu in our tests, each left out of the fit of its elements' energies, it missed measured formation enthalpies by 0.02 eV per atom on average. Its competing phases and elements may have used any of our builds. Put on one zero, their energies agreed within 0.13 meV per atom in nine of ten, but about one magnetic run in fifty ended in another state."}, "notes": ["A learned potential took the relaxation's first steps, and DFT finished it. No distortion of lower symmetry was looked for, except any that an order of spins or orbitals brings, so the crystal may be unstable against one.", "The values with spin–orbit coupling rest on a further run, with no atom moved and the spins started along c. All the others leave it out.", "The hull is built from a list of measured and predicted phases of these elements, in the same method. Most of those were relaxed by a learned potential and then loosely by DFT, which in a few left the potential's cell as it was.", "The energies of the metals with a U, and of O₂, F₂ and Cl₂, each have a shift that is fitted to measured formation enthalpies.", "A label such as Cl1 counts that element's sites, in the structure's order.", "The formation energy is relative to bcc Na, Cu's fitted energy, hcp Hf and Cl₂'s fitted energy.", "Our list of phases has no other structure of this formula, so none was compared.", "Its gap is called direct or indirect in the zone of the magnetic cell, which is twice as large as the crystal's primitive cell and folds its bands.", "In our tests on five chlorides and bromides, the gap in r²SCAN with a U was up to 1.5 eV too narrow.", "r²SCAN+U+rVV10 can choose the wrong magnetic order, or give one to a crystal that really has none."], "caution": "Some of these results are doubtful; see the notes after them.", "structure": {"cell": {"a": 6.317, "b": 6.555, "c": 7.524, "alpha": 84.95, "beta": 92.46, "gamma": 66.67}, "sites": [["Na", "1a", 0, 0, 0], ["Cu", "2i", 0.0708, 0.4777, 0.1998], ["Hf", "1b", 0, 0, 0.5], ["Cl", "2i", 0.2223, 0.2364, 0.4578], ["Cl", "2i", 0.2355, 0.2738, 0.9721], ["Cl", "2i", 0.2462, 0.7398, 0.2998], ["Cl", "2i", 0.2677, 0.7785, 0.7515]], "relaxed_in": "r²SCAN+U+rVV10 (U = 3 eV on Cu)", "before_relaxation": {"source": "a calculated one from the Alexandria database", "space_group": "P-1", "cell": {"a": 6.939, "b": 7.386, "c": 7.946, "alpha": 75.73, "beta": 89.25, "gamma": 63.04}, "sites": [["Na", "1a", 0, 0, 0], ["Cu", "2i", 0.0006, 0.4048, 0.1873], ["Hf", "1b", 0, 0, 0.5], ["Cl", "2i", 0.1977, 0.2172, 0.4494], ["Cl", "2i", 0.2074, 0.2696, 0.9746], ["Cl", "2i", 0.2398, 0.7783, 0.3277], ["Cl", "2i", 0.2535, 0.7632, 0.7681]]}}, "values": {"formation_energy_eV_per_atom": -1.501, "energy_above_hull_meV_per_atom": 34, "band_gap_eV": 0.37, "gap_is_direct": false, "least_direct_gap_eV": 0.39, "density_g_per_cm3": 3.58, "volume_Å3_per_atom": 23.66, "magnetic_order": "antiferromagnetic", "kind_of_order_is_decided_in_this_method": false, "net_moment_μB_per_formula_unit": 0.0, "formation_energy_with_spin_orbit_eV_per_atom": -1.5, "band_gap_with_spin_orbit_eV": 0.37, "dimensions_of_bonding": 2, "is_polar": false, "nearest_neighbours_Å": {"Cu–Cl": 2.23, "Hf–Cl": 2.42, "Na–Cl": 2.7}, "neighbours": {"Na": "6 Cl (2 at 2.70, 2 at 2.71 and 2 at 2.75 Å) [NaCl₆ octahedron, angles 81 to 99°]", "Cu": "5 Cl (4 at 2.23 to 2.53 and 1 at 3.21 Å) and 1 Cu at 3.06 Å [1 more Cl at 3.48 Å]", "Hf": "6 Cl (2 at 2.42 and 4 at 2.48 Å) [HfCl₆ octahedron]", "Cl1": "1 Cu at 2.30 Å and 1 Hf at 2.48 Å (Cu–Cl–Hf 109°)", "Cl2": "2 Cu at 2.23 and 2.29 Å (85° apart) and 1 Na at 2.75 Å", "Cl3": "1 Hf at 2.48 Å, 1 Cu at 2.53 Å and 1 Na at 2.71 Å", "Cl4": "1 Hf at 2.42 Å, 1 Na at 2.70 Å and 1 Cu at 3.21 Å"}, "shortest_distances_of_other_pairs_Å": {"Na–Cu": 3.46, "Na–Hf": 3.76, "Cu–Hf": 3.88}, "lowest_mixture_of_other_formulas": [{"formula": "Na2HfCl6", "space_group": "P2_1/c", "share_of_atoms": 0.375, "formation_energy_eV_per_atom": -2.122, "structure_is_from": "OQMD"}, {"formula": "Cu13Cl15", "space_group": "Cm", "share_of_atoms": 0.212, "formation_energy_eV_per_atom": -0.716, "structure_is_by_analogy": true}, {"formula": "HfCl4", "space_group": "P2/c", "share_of_atoms": 0.208, "formation_energy_eV_per_atom": -2.079, "structure_is_from": "the Materials Project"}, {"formula": "CuCl2", "space_group": "C2/m", "share_of_atoms": 0.204, "formation_energy_eV_per_atom": -0.754, "structure_is_from": "the Materials Project"}], "energy_above_that_mixture_meV_per_atom": 34}, "notes_on_the_results": {"notes": ["The crystal's relaxation moved far from the starting structure.", "Through its 6 Cl, Na shares edges with 4 Cu and 2 Hf. Through its 5 Cl, Cu shares edges with 2 Na, 1 Cu and 1 Hf, and a corner with 1 Hf. Through its 6 Cl, Hf shares edges with 2 Na and 2 Cu, and corners with 2 Cu.", "The strongest bonds, judged by their lengths, form layers, and the shortest contact between those is Cl–Cl at 3.57 Å.", "The magnetic order is undecided, since the lowest states are too close to rank with confidence.", "The gap depends on the order: in r²SCAN+U+rVV10 and on the same k-points, another state, with a net moment of 1.0 μB per formula unit, has a gap that is 0.12 eV narrower.", "Occupations of the d shells' natural orbitals, out of 1 for each spin, with U = 3 eV on Cu: Cu, majority 1.00 × 4, 0.99 and minority 1.00 × 3, 0.99, 0.69.", "The electrons with a U may settle in several states, and this is the lowest that a search found in this cell."]}, "run_times": {"relaxation_and_ground_state": ["The learned potential PET-MAD, first guess at the structure, which DFT may not use (12 atoms): 12 s on 4 vCPUs (AMD EPYC).", "r²SCAN+U+rVV10 single point, 32 runs (spin-polarised): from 7 s (12 atoms, 48 k-points, light settings) to 55 s (48 atoms, 12 k-points, light settings) on 16 vCPUs, summing to 12 min.", "r²SCAN+U+rVV10 single point (12 atoms, 48 k-points, light settings): 19 s on 4 vCPUs (Intel Xeon).", "r²SCAN+U+rVV10 search for the lowest filling of the orbitals, 2 runs (spin-polarised, light settings): 40 s (24 atoms, 4 k-points) and 45 s (12 atoms, 8 k-points) on 4 vCPUs (Intel Xeon).", "r²SCAN+U+rVV10 relaxation, 5 runs (spin-polarised): from 26 s (12 atoms, 64 k-points, 2 steps) to 2.0 min (12 atoms, 64 k-points, 14 steps) on 16 vCPUs, summing to 4.5 min.", "r²SCAN+U+rVV10 single point with band energies, 3 runs (24 atoms, spin-polarised): from 38 s (24 k-points, bands at 13 k-points) to 3.7 min (72 k-points, bands at 154 k-points) on 16 vCPUs (Intel Xeon), summing to 5.8 min.", "r²SCAN+U+rVV10+SOC single point with band energies (24 atoms, 24 k-points, bands at 13 k-points): 89 s on 16 vCPUs (Intel Xeon).", "Together these used 6.4 vCPU-hours."]}}